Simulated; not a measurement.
{"formula": "SrIrF6", "space_group": "Fm-3m", "property": "magnetic ordering temperature, exchange couplings and magnons", "method": {"name": "r²SCAN fit to collinear orders' energies, with a classical Monte Carlo", "program": "The DFT code and UppASD 6.0.2", "known_error": "On insulators in our tests, it came within a quarter of the measured ordering temperature for 8 of 17, and was mostly too high."}, "notes": ["These values belong to the calculated collinear order, which may well not be the real one, and another order would have others.", "The couplings are from the energies of collinear orders, with the relaxed crystal held. 10 runs were made, in cells of up to 32 atoms. The k-meshes have 32 to 64 points. The order's distortion, which is averaged out of the structure, is left out of these runs too. It lowers the calculated order, so the model can understate that order's stability and its ordering temperature.", "The Curie–Weiss temperature is much rougher than an ordering temperature, and can have the wrong sign where couplings compete.", "With the same couplings, quantum spins S would have mean-field and Curie–Weiss temperatures (S + 1)/S times as large as these classical ones.", "The values leave out spin–orbit coupling.", "The remaining notes are on the crystal's structure and ground state.", "With spin–orbit coupling a gap in r²SCAN is usually too narrow, so it needn't be nearer the real one than the gap without.", "The magnetic orders were compared without spin–orbit coupling, which is strong on Ir, and can change which is lowest.", "r²SCAN can choose the wrong magnetic order, or give one to a crystal that really has none."], "caution": "Some of these results are doubtful; see the notes after them.", "values": {"curie_temperature_K": null}, "structure": {"cell": {"a": 8.681}, "sites": [["Sr", "4a", 0, 0, 0], ["Ir", "4b", 0.5, 0.5, 0.5], ["F", "24e", 0.2766, 0, 0]], "relaxed_in": "r²SCAN", "starting_structure": "a calculated one from the Alexandria database"}, "ground_state": {"method": "r²SCAN", "program": "dft", "energy_above_hull_meV_per_atom": 47, "magnetic_order": "ferromagnetic", "kind_of_order_is_decided_in_this_method": false}, "notes_on_the_results": {"notes": ["Those differ slightly, which adds to the error of any difference between the runs, and can by itself fail a check.", "The fit is too poor for any of the figures below to be given as a value. Such a misfit comes from couplings of more than two spins, from orbitals that are filled differently in different orders, or from longer couplings than could be fitted.", "They are fitted to E = −Σ J e·e over pairs of unit vectors, so a positive J favours parallel spins. There are 2 couplings, out to 8.7 Å, which take in those of longer bonds. Of the couplings, 1 is too small to tell from none, and taken as none. The fit misses the energies by 49 meV per spin, where those energies span 160 meV per spin. The spins are Ir 1.0 μB, by the orders' net moments.", "The chief couplings in meV, each with the first atom's number of such neighbours: Ir–Ir −13.6 (6 at 8.68 Å).", "All of one atom's couplings add up to: Ir −81.9 meV.", "Cooled in UppASD, the model ends in a spiral or canted state, 82 meV per spin below this order. In that state the Ir–Ir pairs at 8.68 Å that are parallel in this order have a mean cosine of −1.00. The gain is under twice what the fit misses its own energies by, so it doesn't show which state is really lower.", "In a classical Monte Carlo (UppASD) the cooled state orders at 231 K, against 317 K in mean field. That state isn't the collinear order that was calculated. The order's stiffness depends on distant couplings, which stand in for all longer ones, so the Monte Carlo's figure is rough. The Curie–Weiss temperature is −317 K for these classical spins.", "The remaining notes are on the crystal's structure and ground state.", "The crystal lies 47 meV per atom above another structure of this formula, one built by analogy with a form of BaIrF₆, in space group P-1.", "The magnetic order is undecided, since the lowest states are too close to rank with confidence.", "The gap depends on the order: in r²SCAN and on the same k-points, another state, with opposed spins and no net moment, has a gap that is 0.07 eV wider.", "A distortion to a lower symmetry shifts atoms by up to 0.04 Å, which is averaged out in the structure that is given.", "Without a U, the gap in r²SCAN of a compound with moments on an open d shell can be several times too narrow.", "Spin–orbit coupling takes the ground state's largest spin moment from 0.52 to 0.03 μB."]}, "run_times": {"this_property": ["r²SCAN single point, 2 runs (16 atoms, 64 k-points, spin-polarised): 15 to 16 s each on 4 vCPUs (AMD EPYC).", "r²SCAN single point, 4 runs (32 atoms, 36 k-points, spin-polarised): 15 to 27 s each on 16 vCPUs (AMD EPYC), summing to 84 s.", "r²SCAN single point, 2 runs (32 atoms, 32 k-points, spin-polarised): 19 to 31 s each on 16 vCPUs (AMD EPYC).", "r²SCAN single point, 2 runs (16 atoms, 64 k-points, spin-polarised): 22 to 31 s each on 4 vCPUs (AMD EPYC).", "UppASD, classical Heisenberg Monte Carlo temperature scan with the model's ground state (2 spins and 6 couplings per cell, supercells of some thousands of spins): 30 s on 16 vCPUs (AMD EPYC).", "Together these used 49 vCPU-minutes."]}}